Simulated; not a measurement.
{"formula": "CaMnFeAs2", "space_group": "I-4m2", "property": "relaxed structure and formation energy", "method": {"name": "r²SCAN", "program": "dft", "known_error": "On magnetic metals in our tests, it missed measured formation enthalpies by 0.08 eV per atom and volumes by 2% on average. Its competing phases and elements may have used any of our builds. Put on one zero, their energies agreed within 0.13 meV per atom in nine of ten, but about one magnetic run in fifty ended in another state."}, "notes": ["The hull is built from a list of measured and predicted phases of these elements, in the same method. Most of those were relaxed by a learned potential and then loosely by DFT, which in a few left the potential's cell as it was.", "In our tests the cohesive energies of 22 transition metals missed by 0.4 eV per atom on average, and a compound carries its elements' errors in proportion.", "Our list of phases has no other structure of this formula, so none was compared.", "r²SCAN puts the magnetic metals Cr, Fe and Co too low in energy beside many of their compounds, so one that has been made can seem unstable, most of all where that element is among its competing phases. In our tests, the formation energies of CoSb, Co₂P, Zr₂Co, HfCo₂, FeGe, FeSi and Cr₃Si lay about 0.1 to 0.2 eV per atom above measured ones, but those of Pt's alloys with Cr or Fe (CrPt₃, FePt, FePt₃ and Fe₃Pt) lay about as far below.", "r²SCAN can give a metal moments that are too large, or that the real one lacks, and can choose the wrong order."], "caution": "Some of these results are doubtful; see the notes after them.", "structure": {"cell": {"a": 3.917, "c": 12.66}, "sites": [["Ca", "2a", 0, 0, 0], ["Mn", "2c", 0, 0.5, 0.25], ["Fe", "2d", 0, 0.5, 0.75], ["As", "4e", 0, 0, 0.3693]], "relaxed_in": "r²SCAN", "before_relaxation": {"source": "a calculated one from the Alexandria database", "space_group": "I-4m2", "cell": {"a": 3.96, "c": 11.568}, "sites": [["Ca", "2a", 0, 0, 0], ["Mn", "2c", 0, 0.5, 0.25], ["Fe", "2d", 0, 0.5, 0.75], ["As", "4e", 0, 0, 0.3673]]}}, "values": {"formation_energy_eV_per_atom": -0.677, "energy_above_hull_meV_per_atom": 77, "cohesive_energy_eV_per_atom": 3.82, "band_gap_eV": 0.0, "states_at_fermi_level_per_eV_per_atom": 0.14, "unenhanced_sommerfeld_coefficient_mJ_per_K2_per_mol_of_atoms": 0.32, "density_g_per_cm3": 5.14, "volume_Å3_per_atom": 19.43, "magnetic_order": "antiferromagnetic", "kind_of_order_is_decided_in_this_method": true, "net_moment_μB_per_formula_unit": 0.0, "dimensions_of_bonding": 3, "is_polar": false, "nearest_neighbours_Å": {"Fe–As": 2.47, "Mn–As": 2.47, "Ca–As": 3.23}, "neighbours": {"Ca": "8 As at 3.23 Å [CaAs₈ cube]", "Mn": "4 As at 2.47 Å and 4 Fe at 2.77 Å [MnAs₄ tetrahedron, angles 105 to 112°]", "Fe": "4 As at 2.47 Å and 4 Mn at 2.77 Å [FeAs₄ tetrahedron, angles 105 to 112°]", "As": "2 Mn at 2.47 Å, 2 Fe at 2.47 Å and 4 Ca at 3.23 Å"}, "shortest_distances_of_other_pairs_Å": {"Ca–Mn": 3.72, "Ca–Fe": 3.72, "Ca–Ca": 3.92, "Mn–Mn": 3.92, "Fe–Fe": 3.92}, "lowest_mixture_of_other_formulas": [{"formula": "CaMn2As2", "space_group": "P-3m1", "share_of_atoms": 0.5, "formation_energy_eV_per_atom": -0.918, "structure_is_from": "the Materials Project"}, {"formula": "CaFeAs2", "space_group": "P2_1/m", "share_of_atoms": 0.369, "formation_energy_eV_per_atom": -0.736, "structure_is_from": "our own calculations"}, {"formula": "Fe14As", "space_group": "P-1", "share_of_atoms": 0.115, "formation_energy_eV_per_atom": -0.029, "structure_is_from": "our own calculations"}, {"formula": "CaAs", "space_group": "P-62m", "share_of_atoms": 0.015, "formation_energy_eV_per_atom": -1.288, "structure_is_from": "the Materials Project"}], "energy_above_that_mixture_meV_per_atom": 77}, "notes_on_the_results": {"notes": ["DFT reaches this structure both by itself and after a learned potential has taken the relaxation's first steps. No distortion of lower symmetry was looked for, except any that an order of spins or orbitals brings, so the crystal may be unstable against one.", "The states at the Fermi level are averaged over about 0.1 eV. Its bands overlap so little that this average may be what gives it most of them, so they and the Sommerfeld coefficient are only rough.", "In a separate calculation of its elastic constants at 0 K, a strain lowered the structure's energy, so it came out mechanically unstable. These values are for it undistorted.", "Through its 8 As, Ca shares faces with 4 Ca, edges with 4 Ca, 4 Mn and 4 Fe, and corners with 8 Mn and 8 Fe. Through its 4 As, Mn shares edges with 4 Ca and 4 Fe, and corners with 8 Ca and 4 Mn (Mn–As–Mn 105°). Through its 4 As, Fe shares edges with 4 Ca and 4 Mn, and corners with 8 Ca and 4 Fe (Fe–As–Fe 105°).", "The formation energy is relative to fcc Ca, antiferromagnetic δ-Mn (lower in r²SCAN than its usual form), ferromagnetic bcc Fe and black As (not its usual form).", "In its magnetic order, a distortion strains the crystal by up to 1.8% and shifts atoms by up to 0.08 Å, which is averaged out in the structure that is given.", "It has no gap, as the valence and conduction bands overlap, by at least 0.05 eV.", "Its bands, in r²SCAN, touch or overlap only slightly, and that functional can close a real gap."]}, "run_times": {"relaxation_and_ground_state": ["The learned potential PET-OMat, first guess at the structure, which DFT may not use (5 atoms): 10 s on 4 vCPUs (AMD EPYC).", "r²SCAN single point, 27 runs (spin-polarised): from 8 s (5 atoms, 100 k-points) to 36 s (5 atoms, 972 k-points) on 4 vCPUs (AMD EPYC), summing to 7.6 min.", "r²SCAN single point, 11 runs (spin-polarised): from 12 s (10 atoms, 288 k-points, light settings) to 51 s (20 atoms, 240 k-points) on 16 vCPUs, summing to 4.5 min.", "r²SCAN relaxation, 5 runs (5 atoms, spin-polarised): from 8 s (147 k-points, 5 steps) to 36 s (400 k-points, 7 steps) on 4 vCPUs (AMD EPYC), summing to 2.2 min.", "r²SCAN relaxation, 7 runs (spin-polarised): from 11 s (10 atoms, 200 k-points, 5 steps) to 50 s (20 atoms, 120 k-points, 7 steps) on 16 vCPUs (AMD EPYC), summing to 3.2 min.", "r²SCAN single point (10 atoms, 196 k-points, spin-polarised, light settings): 2.1 min on 4 vCPUs (AMD EPYC).", "r²SCAN single point with band energies, 3 runs (20 atoms, 240 k-points, spin-polarised): from 43 s (bands at 11 k-points) to 2.1 min (bands at 134 k-points) on 16 vCPUs (AMD EPYC), summing to 3.6 min.", "Together these used 3.8 vCPU-hours."]}}